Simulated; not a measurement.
{"formula": "Ru3Al2Si3", "space_group": "P-1", "property": "point defect", "of": {"defect": "P on Si's site", "site": ["Si", "2i", 0.4589, 0.5848, 0.6484]}, "method": {"name": "r²SCAN supercell at one k-point, searched from several starting structures in PBEsol, corrected for its size, and set against HSE06's band edges", "program": "VASP 6.6.1, with our DFT code for the band edges and the permittivity, and pydefect 0.10.1 for the correction"}, "notes": ["Charges from +1 to −1 were calculated, in a supercell of 80 atoms whose images lie 10.5 Å apart. There, at one mean-value k-point, away from Γ, VASP relaxed twelve defect structures with PBEsol, and then, with r²SCAN, the best at each charge that the defect held. A relaxation stops, often at its first step in the second functional, once it is predicted to gain under 4 meV more in the first or 8 meV in the second, and that gain is counted. One that runs out of steps may have up to 50 meV left. The size correction (after Kumagai and Oba) uses a static permittivity of 35 to 43 by axis, from our DFT code's perturbation theory with r²SCAN. That functional gives this crystal a direct gap of only 0.19 eV, so the permittivity is a rough one, from a coarse k-mesh that avoids the points of high symmetry. Of three sites it is on the one that is lowest at a charge of +1, by 0.00 and 0.00 eV in PBEsol. Its other charges were started only there, and on another site its levels may differ.", "Only the nearest neighbours are listed, so longer bonds may be left out.", "The remaining notes are on the crystal's structure and ground state.", "In an intermetallic compound, boride, carbide or silicide of a transition metal, the gap in r²SCAN can be too wide as well as too narrow."], "caution": "Some of these results are doubtful; see the notes after them.", "structure": {"cell": {"a": 4.756, "b": 6.635, "c": 7.817, "alpha": 102.7, "beta": 106.35, "gamma": 100.59}, "sites": [["Ru", "2i", 0.0399, 0.2886, 0.4217], ["Ru", "2i", 0.1372, 0.32, 0.0571], ["Ru", "2i", 0.3683, 0.0269, 0.2343], ["Al", "2i", 0.048, 0.643, 0.2681], ["Al", "2i", 0.4219, 0.6749, 0.0592], ["Si", "2i", 0.1891, 0.9771, 0.8884], ["Si", "2i", 0.2657, 0.0253, 0.5227], ["Si", "2i", 0.4589, 0.5848, 0.6484]], "relaxed_in": "r²SCAN", "starting_structure": "a guess, made by putting other elements into another crystal's structure, and relaxing or resizing it with learned potentials"}, "values": {"host_band_gap_eV": 0.6, "stable_charges": [1, 0], "further_charges_may_be_stable": true, "transition_levels": [{"charges": "+1/0", "above_valence_band_eV": 0.6, "below_conduction_band_eV": 0.0, "kind": "shallow donor"}], "formation_energy_with_fermi_level_at_valence_band_top_eV": {"+1": 0.74, "0": 1.33}, "formation_energy_with_fermi_level_in_mid_gap_eV": 1.04, "growth_for_these_energies": {"favours_the_defect": "most", "chemical_potentials_from_elements_at_0_K_eV": {"P": -0.78, "Si": -0.46}, "in_equilibrium_with": ["solid AlP from the Materials Project", "solid Ru₄AlSi₃ from our own calculations", "solid Ru₂AlSi from OQMD"]}}, "ground_state": {"method": "r²SCAN", "program": "our DFT code", "energy_above_hull_meV_per_atom": 0, "magnetic_order": "none"}, "notes_on_the_results": {"notes": ["Aligned by the mean electrostatic potential, HSE06's valence-band top lies 0.27 eV below r²SCAN's, and its conduction-band bottom 0.13 eV above r²SCAN's, whose gap is 0.21 eV with the supercell's settings. Unless it is said below, a deep level stays put while those edges move, so its depth changes by that edge's shift.", "The level (+1/0) is shallow: no deeper state of its electron was found by a search that began in PBEsol, and a hydrogen-like model with a calculated band mass of 0.42 free-electron masses binds it by under 0.01 eV.", "At a charge of +1, it has 5 Ru at 2.36 to 2.62 Å, 1 Si at 2.52 Å and 1 Al at 2.97 Å, where Si had 5 Ru at 2.41 to 2.63 Å, 1 Si at 2.52 Å and 1 Al at 2.92 Å.", "This method can miss carriers that trap themselves on low-spin Co in its oxides, so it may miss one on Ru here, and a shallow level may in truth be deep. At a charge of −1 the extra electrons spread widely from each of the search's usual starting structures that settled in PBEsol, whose conduction band lies too low. A DX centre isn't ruled out."], "on_the_method": {"known_error": "Twenty donors' levels were 0.15 eV from measured ones on average, but the seven deeper than 0.1 eV were 0.4 off and the worst 1.4; formation energies were 0.5 eV off for Schottky and Frenkel pairs, nearly all in halides, and a like calculation of neutral oxygen vacancies was 0.8 eV off."}}, "run_times": {"this_property": ["Our DFT code, r²SCAN single point (16 atoms, 45 k-points): 10 s on 4 vCPUs (AMD EPYC).", "Our DFT code, HSE06 single point with band energies, 2 runs (16 atoms, 72 k-points): 4.1 min (bands at 5 k-points) and 4.9 min (bands at 7 k-points) on 16 vCPUs (AMD EPYC).", "Our DFT code, r²SCAN single point with band energies (16 atoms, 96 k-points, bands at 4 k-points): 7 s on 16 vCPUs (AMD EPYC).", "Our DFT code, r²SCAN DFPT permittivity and Born charges with their ground state (16 atoms, 45 k-points): 2.4 min on 16 vCPUs (AMD EPYC).", "Our DFT code, r²SCAN DFPT Γ-point phonons with their ground state (16 atoms, 45 k-points): 44 s on 16 vCPUs (AMD EPYC).", "pydefect, finite-size charge corrections, 11 runs: 2 to 4 s each on 4 vCPUs (AMD EPYC), summing to 32 s.", "Its runs, timed or not, include those on the perfect crystal, and any on an element, but not those behind its hull of competing phases."]}}